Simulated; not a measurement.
{"formula": "CdIn4As4S", "space_group": "R3m", "property": "point defect", "of": {"defect": "Cd on In's site", "site": ["In", "3a", 0, 0, 0.3983]}, "method": {"name": "r²SCAN+rVV10 supercell at one k-point, searched from several starting structures in PBEsol, corrected for its size, and set against HSE06's band edges", "program": "VASP 6.6.1, with our DFT code for the band edges and the permittivity, and pydefect 0.10.1 for the correction", "known_error": "This sort of defect wasn't checked systematically, but donors' levels deeper than 0.1 eV were 0.4 eV from measured ones on average, and anion vacancies' 0.6 eV; formation energies were 0.5 eV off for Schottky and Frenkel pairs, nearly all in halides, and a like calculation of neutral oxygen vacancies was 0.8 eV off."}, "notes": ["Only the nearest neighbours are listed, so longer bonds may be left out."], "caution": "Some of these results are doubtful; see the notes after them.", "structure": {"cell": {"a": 4.275, "c": 52.262}, "sites": [["Cd", "3a", 0, 0, 0], ["In", "3a", 0, 0, 0.1996], ["In", "3a", 0, 0, 0.3983], ["In", "3a", 0, 0, 0.6003], ["In", "3a", 0, 0, 0.7988], ["As", "3a", 0, 0, 0.1489], ["As", "3a", 0, 0, 0.5496], ["As", "3a", 0, 0, 0.7481], ["As", "3a", 0, 0, 0.9504], ["S", "3a", 0, 0, 0.3504]], "relaxed_in": "r²SCAN+rVV10", "starting_structure": "a calculated one from the Materials Project"}, "values": {"host_band_gap_eV": 0.47, "stable_charges": [0, -1], "transition_levels": [{"charges": "0/-1", "above_valence_band_eV": 0.04, "below_conduction_band_eV": 0.44, "kind": "shallow acceptor"}], "formation_energy_with_fermi_level_at_valence_band_top_eV": {"0": 0.43, "-1": 0.46}, "formation_energy_with_fermi_level_in_mid_gap_eV": 0.23, "growth_for_these_energies": {"favours_the_defect": "most", "chemical_potentials_from_elements_at_0_K_eV": {"Cd": -0.17, "In": -0.6}, "in_equilibrium_with": ["the phases into which the crystal would decompose, in its place", "solid InAs from the Materials Project", "solid CdAs from the Materials Project"]}, "opposite_growth": {"chemical_potentials_from_elements_at_0_K_eV": {"Cd": -0.16, "In": 0.0}, "in_equilibrium_with": ["the phases into which the crystal would decompose, in its place", "solid CdS from the Materials Project", "solid InS from the Materials Project"], "adds_to_formation_energy_eV": 0.59}}, "ground_state": {"method": "r²SCAN+rVV10", "program": "our DFT code", "energy_above_hull_meV_per_atom": 13, "magnetic_order": "none"}, "notes_on_the_results": {"notes": ["Charges from +1 to −1 were calculated, in a supercell of 70 atoms whose images lie 11.3 Å apart. There, at one mean-value k-point, away from Γ, VASP relaxed twelve defect structures with PBEsol, and then, with r²SCAN+rVV10, the best at each charge that the defect held. A relaxation stops, often at its first step in the second functional, once it is predicted to gain under 4 meV more in the first or 8 meV in the second, and that gain is counted. One that runs out of steps may have up to 50 meV left. The size correction (after Kumagai and Oba) uses a static permittivity of 12.6 to 12.9 by axis, from our DFT code's perturbation theory with r²SCAN. That functional gives this crystal a direct gap of only 0.19 eV, so the permittivity is a rough one, from a coarse k-mesh that avoids the points of high symmetry. Of three sites it is on the one that is lowest at a charge of −1, by 0.27 and 0.48 eV in PBEsol. Its other charges were started only there, and on another site its levels may differ. Of the four sites that In has, only three were calculated.", "Aligned by the mean electrostatic potential, HSE06's valence-band top lies 0.14 eV below r²SCAN+rVV10's, and its conduction-band bottom 0.17 eV above r²SCAN+rVV10's, whose gap is 0.16 eV with the supercell's settings. Unless it is said below, a deep level stays put while those edges move, so its depth changes by that edge's shift.", "The level (0/−1) is shallow: no deeper state of its hole was found by a search that began in PBEsol, and a hydrogen-like model with a calculated band mass of 0.44 free-electron masses binds it by roughly 0.036 eV.", "At a charge of −1, it has 1 S at 2.52 Å and 3 As at 2.62 Å, where In had 1 S at 2.51 Å and 3 As at 2.61 Å.", "These energies put the crystal 13 meV per atom above its competing phases of other formulas, which is within the functional's error, so it is taken as level with them, which narrows the chemical potentials' range or fixes them.", "With the Fermi level at the valence-band top, the formation energy is 2.73 eV at a charge of +1. By these runs that charge is never stable, and in a larger cell the defect may not keep it.", "With the Fermi level less than 0.01 eV below the conduction-band bottom its energy is below zero, so it would form until it had pushed the Fermi level back.", "The remaining notes are on the crystal's structure and ground state.", "In r²SCAN+rVV10, a gap as narrow as this crystal's is often half the real one, or less."]}, "run_times": {"this_property": ["Our DFT code, r²SCAN single point, 2 runs (10 atoms): 8 s (49 k-points) and 16 s (169 k-points) on 4 vCPUs (AMD EPYC).", "Our DFT code, r²SCAN single point with band energies, 4 runs (10 atoms, 100 k-points): from 12 s (bands at 8 k-points) to 32 s (bands at 55 k-points) on 4 vCPUs, summing to 70 s.", "Our DFT code, HSE06 single point (10 atoms, 64 k-points): 59 s on 16 vCPUs (AMD EPYC).", "Our DFT code, HSE06 single point with band energies (10 atoms, 64 k-points, bands at 3 k-points): 1.8 min on 16 vCPUs (AMD EPYC).", "Our DFT code, r²SCAN DFPT permittivity and Born charges with their ground state (10 atoms, 25 k-points): 3.0 min on 4 vCPUs (AMD EPYC 9R45).", "Our DFT code, r²SCAN DFPT Γ-point phonons with their ground state (10 atoms, 25 k-points): 42 min on 4 vCPUs (Intel Xeon 6975P-C).", "pydefect, finite-size charge corrections, 11 runs: 2 to 3 s each on 4 vCPUs (AMD EPYC), summing to 24 s.", "Its runs, timed or not, include those on the perfect crystal, and any on an element, but not those behind its hull of competing phases."]}}